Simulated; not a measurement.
{"formula": "YF3", "space_group": "P-3c1", "property": "point defect", "of": {"defect": "La on Y's site"}, "method": {"name": "r²SCAN supercell at one k-point, searched from several starting structures in PBEsol, corrected for its size, and set against HSE06's band edges", "program": "VASP 6.6.1, with our DFT code for the band edges and the permittivity, and pydefect 0.10.1 for the correction", "known_error": "This sort of defect wasn't checked systematically, but donors' levels deeper than 0.1 eV were 0.4 eV from measured ones on average, and anion vacancies' 0.6 eV; formation energies were 0.5 eV off for Schottky and Frenkel pairs, nearly all in halides, and a like calculation of neutral oxygen vacancies was 0.8 eV off."}, "notes": ["Charges from +2 to −2 were calculated, in a supercell of 72 atoms whose images lie 9.7 Å apart. There, at one mean-value k-point, away from Γ, VASP relaxed 15 defect structures with PBEsol, and then, with r²SCAN, the best at each charge that the defect held. A relaxation stops, often at its first step in the second functional, once it is predicted to gain under 4 meV more in the first or 8 meV in the second, and that gain is counted. One that runs out of steps may have up to 50 meV left. The size correction (after Kumagai and Oba) uses a static permittivity of 12.5 to 14.4 by axis.", "An electron that might trap itself beside it wasn't sought. Only the nearest neighbours are listed, so longer bonds may be left out.", "The remaining notes are on the crystal's structure and ground state.", "A real form can lie above another if it is made at high pressure or temperature. DFT can also misrank two forms, as r²SCAN puts rutile above anatase, and hcp Co above bcc.", "The gap of a halide in r²SCAN is typically 25 to 35% too narrow, by our tests."], "caution": "Some of these results are doubtful; see the notes after them.", "structure": {"cell": {"a": 6.765, "c": 6.95}, "sites": [["Y", "6f", 0.3458, 0, 0.25], ["F", "2a", 0, 0, 0.25], ["F", "4d", "1/3", "2/3", 0.1822], ["F", "12g", 0.0675, 0.3742, 0.9211]], "relaxed_in": "r²SCAN", "starting_structure": "a calculated one from the Materials Project"}, "values": {"stable_charges": null, "transition_levels": null, "formation_energy_with_fermi_level_at_valence_band_top_eV": null, "formation_energy_with_fermi_level_in_mid_gap_eV": null}, "ground_state": {"method": "r²SCAN", "program": "our DFT code", "energy_above_hull_meV_per_atom": 27, "magnetic_order": "none"}, "notes_on_the_results": {"notes": ["The band edges are HSE06's, by our DFT code, 10.0 eV apart. Aligned by the mean electrostatic potential, HSE06's valence-band top lies 1.08 eV below r²SCAN's, and its conduction-band bottom 0.48 eV above r²SCAN's, whose gap is 8.46 eV with the supercell's settings. Unless it is said below, a deep level stays put while those edges move, so its depth changes by that edge's shift.", "The defect's levels aren't settled, since at a charge of +2 and −1 a run didn't finish or didn't settle.", "The study goes on without counting those runs of the defect, so none of the numbers below is settled. That leaves no calculated state at a charge of +2 and −1, though one there may be stable. It may lie far lower, so any formation energy below may be far too high, and any charge beyond those that were calculated is a guess. As the Fermi level rises through the gap, the defect's charge goes from +1 to 0. (+1/0) lies 1.57 eV above the valence-band top and 8.45 eV below the conduction-band bottom: its hole traps itself on a pair of F that were 2.54 Å apart. That comes from the closed shell's own orbital, counted from the band edge, which avoids the self-interaction that spreads such a carrier. This level moves with that edge, so HSE06's shift is no part of its depth. This study doesn't try the perfect crystal, which may trap a hole as deeply by itself.", "At a charge of 0, it has 11 F at 2.38 to 2.82 Å, where Y had 11 F at 2.26 to 2.93 Å. At a charge of +1 the defect has the trapped hole. It is shared by two F, which close from 2.54 to 1.97 Å and hold 60% and 32% of its orbital.", "Formation energy, not settled: 0.22 eV with the Fermi level in mid-gap (−1.35 eV at the valence-band top and 0.22 eV at the conduction-band bottom), under the conditions of growth that favour the defect most, with chemical potentials, counted from the elements at 0 K, of −0.20 eV for La and 0.00 eV for Y, in equilibrium with solid LaF₃ from the Materials Project. Where the energy is below zero, the defect would form until it had moved the Fermi level.", "At a charge of +1 the defect can capture an electron from the conduction-band bottom, which frees 8.45 eV. Its luminescence isn't settled, since its levels aren't, so these numbers are only for information. The atoms then move, by 4.6 amu^½ Å in mass-weighted distance, and give 2.45 eV to phonons, so the emission peaks at 6.00 eV. Of that relaxation, 0.56 eV is the correction for the cell's size, mostly for the ions' polarisation beyond it. The motion and its forces are only those within the cell. By the forces that set off that motion, the phonons' mean energy is 53 meV, and so the Huang–Rhys factor is 46. That makes the band 0.85 eV wide at half its height in the cold, and 0.97 eV at 300 K. The two states' parabolas cross 3.7 eV up, which is the classical barrier to capture without light. Any error in HSE06's gap passes into these energies.", "At a charge of +2 and −1 at least one starting structure didn't settle, or rearranged the whole cell, and is left out. Where La has a partly filled d or f shell, its levels are less sure, since r²SCAN misplaces such a shell.", "The remaining notes are on the crystal's structure and ground state.", "The crystal lies 27 meV per atom above another structure of this formula, a measured one (COD 4124705) in space group Pnma."]}, "run_times": {"this_property": ["Our DFT code, r²SCAN single point (24 atoms, 48 k-points): 8 s on 4 vCPUs (Intel Xeon 6975P-C).", "Our DFT code, HSE06 single point (24 atoms, 18 k-points): 24 s on 16 vCPUs (AMD EPYC).", "Our DFT code, r²SCAN single point with band energies (24 atoms, 5×5×5 k-mesh, bands at 4 k-points): 8 s on 4 vCPUs (AMD EPYC 9R45).", "Our DFT code, r²SCAN DFPT Γ-point phonons, permittivity and Born charges with their ground state (24 atoms, 48 k-points, further k-points of its own for the field's response): 49 s on 16 vCPUs (AMD EPYC).", "pydefect, finite-size charge corrections, 17 runs: 2 to 4 s each on 4 vCPUs (AMD EPYC), summing to 51 s.", "Its runs, timed or not, include those on the perfect crystal, and any on an element, but not those behind its hull of competing phases."]}}